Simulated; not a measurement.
{"material": "amorphous Ta₀.₆Ge₀.₄O₂.₃ on Ge₇Sn", "family": "amorphous insulators on silicon, germanium and other cubic channels", "design": {"channel": "Ge7Sn", "host": "Ta", "guest": "Ge", "share": 0.4, "nitrogen": 0}, "what": "one periodic stack of amorphous Ta₀.₆Ge₀.₄O₂.₃ and Ge₇Sn(001), with two interfaces", "formula": "Sn12Ta24Ge92O108", "method": "A stack is periodic, with two abrupt interfaces on Ge₇Sn(001), and has no native oxide, interlayer, hydrogen or fixed charge. The insulator has just enough extra anions to take the electrons of the faces' cut bonds. The channel is an unstrained, ordered cell of eight atoms, and not a random alloy. The insulator was melted and quenched between the faces by the learned potential PET-MAD, with every mass set to 25 u, under restraints that keep the channel whole, its back bonds free of anions, the anions apart and the film unpolarised. Then r²SCAN relaxed it for up to about eight steps at one k-point, with the channel's inner planes held, and lined up the two sides by the potentials at their atoms. The insulator's edges are medians over 6 cells of the glass alone, which PET-MAD quenched and r²SCAN relaxed. They are from PBE0 with 1/ε∞ of exact exchange, in one snapshot of PET-MAD's zero-point and 300 K vibrations. The channel's edges are HSE06's at r²SCAN's lattice, with the valence edge raised as spin–orbit coupling raises r²SCAN's. The code is our DFT code, but for the channel's lattice and spin–orbit shift and the glass's ε∞, which are VASP's.", "check_against_measurements": {"summary": "This method failed its check, against internal photoemission from one group on 12 channels and photoemission from seven groups on silicon. Between channels, a change in the insulator's conduction edge over the channel's valence edge was 0.68 eV off (root mean square), where 0.5 was allowed and predicting no change gives 0.70. A change of insulator was 0.69 eV off for electrons, against 0.64, and 0.87 for holes, against 0.92. Without silica, both were about twice as far off as predicting no change. Against internal photoemission, the conduction edges of insulators other than silica lay 0.5 eV too low on silicon, on average, and 0.5 eV too high on germanium. Barriers for holes were 0.7 eV too high on average, and Al₂O₃'s and HfO₂'s on silicon 0.9 to 2.3 eV too high. Nine of the alloy channels weren't compared, SiGe among them. The channel's gap, which the barrier for electrons subtracts, is unchecked, as are the density, the permittivity and the bonds.", "properties": {}}, "caveats": ["The potential feels no long-range field, and it sets where the ions near the interface end up, and so the interface's dipole. Melting eight pairs again in r²SCAN moved their mean barriers by up to 0.7 eV, and the standard errors leave that out.", "A stack has a gap if r²SCAN gives it over 0.3 eV at its one k-point. The others are averaged in, and the mean is unsound if they are the majority.", "By our own rule, a cell is partly crystallised if its cations' strongest Bragg peak is over half a perfect crystal's. Glassy ones have 0.15 to 0.4 of it, and some lie between.", "The hybrid's gaps of these glasses can miss those of real films by about 2 eV either way. Silica's is 9.9 eV against a measured 8.9 (Afanas'ev and Stesmans, 2000)."], "caution": "Some of these results are doubtful; see the notes after them.", "this_stack": {"electron_barrier_ev": 1.827, "hole_barrier_ev": 4.412, "r2scan_gap_at_one_k_point_ev": 0.615}, "mean_of_all_stacks": {"electron_barrier_ev": 2.188, "hole_barrier_ev": 4.051, "percent_with_a_gap": 90.0}, "partly_crystallised": false, "strongest_bragg_peak_of_the_cations": 0.236, "mean_atom_of_the_channel_faces": {"bonds_to_insulator_anions": 2.312, "bonds_to_insulator_cations": 0.062, "bonds_along_the_face": 0.0, "share_with_under_four_bonds": 0.0}, "largest_force_left_ev_angstrom": 0.069, "quench_ps": 14.4, "structure_from_learned_potential": {"lattice_angstrom": [[11.592, 0.0, 0.0], [0.0, 11.592, 0.0], [0.0, 0.0, 33.372]], "sites_fractional": [["Ge", 0.0107, 0.9699, 0.4357], ["Ge", 0.2272, 0.2686, 0.4361], ["Ge", 0.9977, 0.4698, 0.4491], ["Ge", 0.2898, 0.7632, 0.4485], ["Ge", 0.4673, 0.0101, 0.4496], ["Ge", 0.7792, 0.2774, 0.4383], ["Ge", 0.5345, 0.5014, 0.4352], ["Ge", 0.7167, 0.7309, 0.4372], ["Ge", 0.1061, 0.377, 0.3868], ["Sn", 0.3664, 0.1325, 0.3907], ["Ge", 0.1517, 0.864, 0.3923], ["Sn", 0.3753, 0.6164, 0.3949], ["Ge", 0.6453, 0.378, 0.3896], ["Sn", 0.8741, 0.1123, 0.3954], ["Ge", 0.611, 0.8798, 0.3947], ["Sn", 0.8886, 0.6255, 0.3981], ["Ge", 0.9938, 0.244, 0.3464], ["Ge", 0.2475, 0.996, 0.346], ["Ge", 0.0098, 0.757, 0.3496], ["Ge", 0.2423, 0.4951, 0.3479], ["Ge", 0.5106, 0.2565, 0.349], ["Ge", 0.7396, 0.9916, 0.349], ["Ge", 0.5003, 0.7518, 0.3489], ["Ge", 0.7587, 0.5062, 0.3473], ["Ge", 0.125, 0.125, 0.3054], ["Ge", 0.375, 0.375, 0.3054], ["Ge", 0.125, 0.625, 0.3054], ["Ge", 0.375, 0.875, 0.3054], ["Ge", 0.625, 0.125, 0.3054], ["Ge", 0.875, 0.375, 0.3054], ["Ge", 0.625, 0.625, 0.3054], ["Ge", 0.875, 0.875, 0.3054], ["Ge", 0.0041, 0.9959, 0.2634], ["Ge", 0.2459, 0.2541, 0.2634], ["Ge", 0.0041, 0.4959, 0.2634], ["Ge", 0.2459, 0.7541, 0.2634], ["Ge", 0.5041, 0.9959, 0.2634], ["Ge", 0.7459, 0.2541, 0.2634], ["Ge", 0.5041, 0.4959, 0.2634], ["Ge", 0.7459, 0.7541, 0.2634], ["Ge", 0.125, 0.375, 0.2185], ["Sn", 0.375, 0.125, 0.2185], ["Ge", 0.125, 0.875, 0.2185], ["Sn", 0.375, 0.625, 0.2185], ["Ge", 0.625, 0.375, 0.2185], ["Sn", 0.875, 0.125, 0.2185], ["Ge", 0.625, 0.875, 0.2185], ["Sn", 0.875, 0.625, 0.2185], ["Ge", 0.0041, 0.2541, 0.1737], ["Ge", 0.2459, 0.9959, 0.1737], ["Ge", 0.0041, 0.7541, 0.1737], ["Ge", 0.2459, 0.4959, 0.1737], ["Ge", 0.5041, 0.2541, 0.1737], ["Ge", 0.7459, 0.9959, 0.1737], ["Ge", 0.5041, 0.7541, 0.1737], ["Ge", 0.7459, 0.4959, 0.1737], ["Ge", 0.125, 0.125, 0.1317], ["Ge", 0.375, 0.375, 0.1317], ["Ge", 0.125, 0.625, 0.1317], ["Ge", 0.375, 0.875, 0.1317], ["Ge", 0.625, 0.125, 0.1317], ["Ge", 0.875, 0.375, 0.1317], ["Ge", 0.625, 0.625, 0.1317], ["Ge", 0.875, 0.875, 0.1317], ["Ge", 0.0098, 0.994, 0.0864], ["Ge", 0.2411, 0.2556, 0.0893], ["Ge", 0.9933, 0.5092, 0.0909], ["Ge", 0.252, 0.7484, 0.0886], ["Ge", 0.4934, 0.0071, 0.0873], ["Ge", 0.7596, 0.2411, 0.0888], ["Ge", 0.5143, 0.489, 0.089], ["Ge", 0.7436, 0.7612, 0.0874], ["Ge", 0.1082, 0.3793, 0.052], ["Sn", 0.3673, 0.1469, 0.0359], ["Ge", 0.1427, 0.875, 0.0423], ["Sn", 0.3824, 0.614, 0.0444], ["Ge", 0.6474, 0.3731, 0.0464], ["Sn", 0.8727, 0.1055, 0.0372], ["Ge", 0.5995, 0.8667, 0.0448], ["Sn", 0.8818, 0.641, 0.0399], ["Ge", 0.9822, 0.2799, 0.0025], ["Ge", 0.2861, 0.9687, 0.9935], ["Ge", 0.0226, 0.7695, 0.9927], ["Ge", 0.2489, 0.4642, 0.0065], ["Ge", 0.5446, 0.2432, 0.0001], ["Ge", 0.7012, 0.0005, 0.9962], ["Ge", 0.445, 0.7439, 0.985], ["Ge", 0.779, 0.4788, 0.9985], ["O", 0.9299, 0.1217, 0.5533], ["Ta", 0.5812, 0.0921, 0.8448], ["O", 0.0531, 0.632, 0.7088], ["Ta", 0.9102, 0.9969, 0.5908], ["O", 0.7734, 0.0249, 0.4797], ["O", 0.1525, 0.7136, 0.466], ["O", 0.2813, 0.1766, 0.9293], ["O", 0.8113, 0.367, 0.7967], ["O", 0.6905, 0.7155, 0.6775], ["O", 0.4935, 0.7852, 0.5677], ["O", 0.9056, 0.7983, 0.6758], ["Ta", 0.3242, 0.1543, 0.8127], ["Ta", 0.4519, 0.5156, 0.6378], ["O", 0.606, 0.9281, 0.8125], ["O", 0.0793, 0.3101, 0.5403], ["O", 0.2096, 0.9464, 0.7248], ["O", 0.6184, 0.492, 0.8041], ["O", 0.3608, 0.39, 0.8979], ["O", 0.0766, 0.2548, 0.9612], ["O", 0.9776, 0.5702, 0.4905], ["Ta", 0.2702, 0.016, 0.596], ["Ta", 0.243, 0.0987, 0.7041], ["Ta", 0.0723, 0.1512, 0.5217], ["Ta", 0.2444, 0.4545, 0.8528], ["O", 0.1466, 0.5019, 0.81], ["O", 0.7184, 0.5326, 0.9542], ["O", 0.2907, 0.2614, 0.6987], ["O", 0.4632, 0.1423, 0.4807], ["Ta", 0.4828, 0.5549, 0.7863], ["Ge", 0.8412, 0.8714, 0.928], ["O", 0.886, 0.9321, 0.8828], ["O", 0.8643, 0.9031, 0.546], ["Ge", 0.0983, 0.6447, 0.5087], ["O", 0.3207, 0.3511, 0.5289], ["O", 0.0763, 0.1401, 0.7036], ["O", 0.3435, 0.9111, 0.4622], ["Ta", 0.0299, 0.9367, 0.8539], ["Ta", 0.4797, 0.8255, 0.8465], ["O", 0.2214, 0.6956, 0.7662], ["O", 0.6126, 0.5162, 0.6484], ["O", 0.289, 0.3038, 0.8231], ["O", 0.457, 0.7118, 0.6557], ["O", 0.7256, 0.9518, 0.9463], ["O", 0.6569, 0.8568, 0.7317], ["O", 0.4107, 0.9339, 0.6205], ["O", 0.7358, 0.7757, 0.4879], ["O", 0.5977, 0.743, 0.8742], ["Ta", 0.7767, 0.3345, 0.7406], ["O", 0.5453, 0.933, 0.4903], ["Ta", 0.1149, 0.5756, 0.7594], ["O", 0.1293, 0.9011, 0.8042], ["O", 0.8984, 0.3567, 0.4597], ["Ta", 0.6538, 0.6496, 0.9192], ["O", 0.1799, 0.5476, 0.538], ["O", 0.9817, 0.0728, 0.8218], ["O", 0.8063, 0.5503, 0.8538], ["O", 0.7346, 0.1253, 0.8271], ["Ge", 0.1044, 0.7725, 0.5932], ["O", 0.3502, 0.1535, 0.5919], ["O", 0.2541, 0.9418, 0.9403], ["Ge", 0.4793, 0.2313, 0.5964], ["Ta", 0.4497, 0.2983, 0.4983], ["O", 0.8635, 0.5675, 0.6524], ["O", 0.8675, 0.1779, 0.753], ["O", 0.9291, 0.1061, 0.6359], ["O", 0.3679, 0.7197, 0.4951], ["O", 0.5603, 0.1368, 0.6273], ["O", 0.5771, 0.73, 0.9588], ["O", 0.0229, 0.0456, 0.4823], ["O", 0.541, 0.3256, 0.9543], ["O", 0.2872, 0.0644, 0.8571], ["O", 0.5573, 0.5261, 0.8986], ["Ta", 0.4345, 0.8494, 0.5195], ["O", 0.4863, 0.7113, 0.8029], ["Ta", 0.8706, 0.6607, 0.818], ["O", 0.6737, 0.3508, 0.8722], ["O", 0.6976, 0.2396, 0.4813], ["O", 0.3603, 0.3343, 0.4494], ["O", 0.0394, 0.9065, 0.6044], ["O", 0.628, 0.1281, 0.9811], ["Ge", 0.8292, 0.8916, 0.4951], ["O", 0.4838, 0.1359, 0.8021], ["O", 0.4208, 0.8928, 0.9936], ["O", 0.1429, 0.4208, 0.4686], ["Ge", 0.7287, 0.4296, 0.8342], ["O", 0.1721, 0.4465, 0.7323], ["O", 0.209, 0.5926, 0.8831], ["O", 0.9602, 0.7731, 0.8366], ["O", 0.1803, 0.4805, 0.9588], ["O", 0.4048, 0.0626, 0.6919], ["O", 0.2504, 0.8161, 0.6017], ["O", 0.8166, 0.0131, 0.6983], ["O", 0.1101, 0.718, 0.9535], ["Ge", 0.1814, 0.4054, 0.5204], ["O", 0.8333, 0.9485, 0.7785], ["O", 0.8785, 0.3741, 0.9804], ["O", 0.3827, 0.519, 0.8287], ["Ge", 0.3091, 0.3975, 0.7181], ["Ta", 0.2526, 0.8619, 0.7712], ["Ge", 0.7103, 0.1221, 0.5171], ["Ta", 0.2061, 0.3251, 0.9376], ["O", 0.1321, 0.8348, 0.8819], ["O", 0.9426, 0.879, 0.967], ["O", 0.5305, 0.2621, 0.5493], ["O", 0.0692, 0.7547, 0.5433], ["O", 0.1838, 0.1974, 0.481], ["O", 0.746, 0.729, 0.7928], ["O", 0.4082, 0.4336, 0.7546], ["O", 0.3454, 0.6986, 0.9489], ["O", 0.3368, 0.9504, 0.5444], ["Ta", 0.9209, 0.1431, 0.6913], ["O", 0.7837, 0.9315, 0.6217], ["O", 0.2134, 0.0486, 0.6471], ["O", 0.5181, 0.2083, 0.8769], ["O", 0.4488, 0.3664, 0.6174], ["O", 0.8005, 0.7289, 0.9172], ["O", 0.5892, 0.9109, 0.667], ["Ta", 0.7625, 0.878, 0.6745], ["O", 0.3698, 0.9111, 0.8042], ["O", 0.8614, 0.2916, 0.6899], ["O", 0.3115, 0.3312, 0.9875], ["O", 0.528, 0.6234, 0.7316], ["O", 0.3533, 0.7845, 0.8757], ["O", 0.1453, 0.3601, 0.8859], ["Ge", 0.4003, 0.7632, 0.609], ["Ge", 0.227, 0.0555, 0.9061], ["Ta", 0.5233, 0.7664, 0.7074], ["O", 0.7514, 0.4905, 0.7206], ["O", 0.6159, 0.623, 0.4493], ["Ge", 0.495, 0.0215, 0.6536], ["O", 0.153, 0.0669, 0.5592], ["Ge", 0.8546, 0.0904, 0.7965], ["O", 0.9559, 0.5892, 0.7782], ["Ge", 0.9719, 0.664, 0.6673], ["Ta", 0.2243, 0.7295, 0.9118], ["O", 0.6412, 0.2745, 0.7364], ["O", 0.3975, 0.8253, 0.7301], ["Ge", 0.7295, 0.5679, 0.6771], ["O", 0.3821, 0.6066, 0.5985], ["Ge", 0.7065, 0.8718, 0.7807], ["O", 0.5361, 0.4274, 0.4825], ["O", 0.0843, 0.051, 0.8914], ["O", 0.0649, 0.6646, 0.6257], ["Ta", 0.5228, 0.365, 0.9019], ["O", 0.5145, 0.9737, 0.8746], ["O", 0.2566, 0.1269, 0.7639], ["O", 0.9301, 0.8537, 0.4573], ["O", 0.3472, 0.4939, 0.6786]]}, "structure_after_r2scan": {"lattice_angstrom": [[11.592, 0.0, 0.0], [0.0, 11.592, 0.0], [0.0, 0.0, 33.372]], "sites_fractional": [["Ge", 0.0025, 0.9718, 0.4364], ["Ge", 0.2055, 0.2864, 0.4396], ["Ge", 0.9842, 0.4708, 0.4487], ["Ge", 0.2704, 0.7649, 0.4464], ["Ge", 0.4549, 0.0115, 0.4501], ["Ge", 0.7726, 0.2744, 0.4384], ["Ge", 0.5315, 0.502, 0.4348], ["Ge", 0.7042, 0.7329, 0.4386], ["Ge", 0.101, 0.3775, 0.384], ["Sn", 0.3578, 0.1393, 0.3917], ["Ge", 0.1457, 0.8696, 0.394], ["Sn", 0.3699, 0.6163, 0.3974], ["Ge", 0.6436, 0.3784, 0.3905], ["Sn", 0.8687, 0.1115, 0.3963], ["Ge", 0.604, 0.8825, 0.3944], ["Sn", 0.8784, 0.629, 0.3981], ["Ge", 0.9894, 0.2398, 0.346], ["Ge", 0.2463, 0.9967, 0.3465], ["Ge", 0.0083, 0.7569, 0.3503], ["Ge", 0.2431, 0.4955, 0.3476], ["Ge", 0.5081, 0.2562, 0.3492], ["Ge", 0.737, 0.9902, 0.3487], ["Ge", 0.4972, 0.7498, 0.3492], ["Ge", 0.7564, 0.5043, 0.3471], ["Ge", 0.125, 0.125, 0.3054], ["Ge", 0.375, 0.375, 0.3054], ["Ge", 0.125, 0.625, 0.3054], ["Ge", 0.375, 0.875, 0.3054], ["Ge", 0.625, 0.125, 0.3054], ["Ge", 0.875, 0.375, 0.3054], ["Ge", 0.625, 0.625, 0.3054], ["Ge", 0.875, 0.875, 0.3054], ["Ge", 0.0041, 0.9959, 0.2634], ["Ge", 0.2459, 0.2541, 0.2634], ["Ge", 0.0041, 0.4959, 0.2634], ["Ge", 0.2459, 0.7541, 0.2634], ["Ge", 0.5041, 0.9959, 0.2634], ["Ge", 0.7459, 0.2541, 0.2634], ["Ge", 0.5041, 0.4959, 0.2634], ["Ge", 0.7459, 0.7541, 0.2634], ["Ge", 0.125, 0.375, 0.2185], ["Sn", 0.375, 0.125, 0.2185], ["Ge", 0.125, 0.875, 0.2185], ["Sn", 0.375, 0.625, 0.2185], ["Ge", 0.625, 0.375, 0.2185], ["Sn", 0.875, 0.125, 0.2185], ["Ge", 0.625, 0.875, 0.2185], ["Sn", 0.875, 0.625, 0.2185], ["Ge", 0.0041, 0.2541, 0.1737], ["Ge", 0.2459, 0.9959, 0.1737], ["Ge", 0.0041, 0.7541, 0.1737], ["Ge", 0.2459, 0.4959, 0.1737], ["Ge", 0.5041, 0.2541, 0.1737], ["Ge", 0.7459, 0.9959, 0.1737], ["Ge", 0.5041, 0.7541, 0.1737], ["Ge", 0.7459, 0.4959, 0.1737], ["Ge", 0.125, 0.125, 0.1317], ["Ge", 0.375, 0.375, 0.1317], ["Ge", 0.125, 0.625, 0.1317], ["Ge", 0.375, 0.875, 0.1317], ["Ge", 0.625, 0.125, 0.1317], ["Ge", 0.875, 0.375, 0.1317], ["Ge", 0.625, 0.625, 0.1317], ["Ge", 0.875, 0.875, 0.1317], ["Ge", 0.0085, 0.9944, 0.0872], ["Ge", 0.2408, 0.2553, 0.0903], ["Ge", 0.9927, 0.5097, 0.0921], ["Ge", 0.2507, 0.7481, 0.0892], ["Ge", 0.4944, 0.0039, 0.0873], ["Ge", 0.7577, 0.2427, 0.0895], ["Ge", 0.511, 0.4919, 0.0899], ["Ge", 0.7424, 0.7629, 0.0881], ["Ge", 0.1051, 0.3775, 0.054], ["Sn", 0.3659, 0.1439, 0.0376], ["Ge", 0.1393, 0.874, 0.0436], ["Sn", 0.3779, 0.6131, 0.0437], ["Ge", 0.6423, 0.3743, 0.0485], ["Sn", 0.8708, 0.1061, 0.038], ["Ge", 0.5967, 0.8601, 0.045], ["Sn", 0.8797, 0.6407, 0.0412], ["Ge", 0.9766, 0.2822, 0.0057], ["Ge", 0.2794, 0.9706, 0.9963], ["Ge", 0.0189, 0.768, 0.9953], ["Ge", 0.242, 0.4633, 0.0089], ["Ge", 0.5402, 0.2449, 0.0033], ["Ge", 0.6969, 0.0016, 0.0003], ["Ge", 0.4477, 0.7536, 0.9892], ["Ge", 0.7734, 0.4795, 0.0021], ["O", 0.9113, 0.126, 0.5539], ["Ta", 0.5783, 0.0924, 0.8517], ["O", 0.0267, 0.6345, 0.713], ["Ta", 0.8961, 0.9986, 0.5902], ["O", 0.7625, 0.0243, 0.479], ["O", 0.135, 0.7107, 0.4661], ["O", 0.2717, 0.1752, 0.9329], ["O", 0.7991, 0.3755, 0.7967], ["O", 0.6735, 0.7166, 0.6765], ["O", 0.4733, 0.7864, 0.5674], ["O", 0.8884, 0.7997, 0.6771], ["Ta", 0.316, 0.1448, 0.8151], ["Ta", 0.4329, 0.5151, 0.6379], ["O", 0.5943, 0.9258, 0.8134], ["O", 0.068, 0.3124, 0.5414], ["O", 0.1932, 0.947, 0.7267], ["O", 0.6111, 0.5084, 0.8001], ["O", 0.3528, 0.3836, 0.9014], ["O", 0.0678, 0.2562, 0.9634], ["O", 0.9687, 0.5604, 0.4931], ["Ta", 0.2512, 0.0147, 0.5961], ["Ta", 0.2277, 0.0978, 0.7049], ["Ta", 0.0539, 0.1544, 0.5223], ["Ta", 0.2392, 0.4513, 0.8549], ["O", 0.1483, 0.5027, 0.8112], ["O", 0.7156, 0.5383, 0.9575], ["O", 0.2703, 0.2626, 0.7002], ["O", 0.459, 0.1443, 0.4816], ["Ta", 0.465, 0.5558, 0.7869], ["Ge", 0.8323, 0.8721, 0.9313], ["O", 0.8799, 0.9382, 0.8874], ["O", 0.8543, 0.9036, 0.5459], ["Ge", 0.087, 0.6418, 0.5092], ["O", 0.3101, 0.3468, 0.5304], ["O", 0.0603, 0.1381, 0.7056], ["O", 0.331, 0.9131, 0.4625], ["Ta", 0.0214, 0.937, 0.8573], ["Ta", 0.4712, 0.8243, 0.848], ["O", 0.2057, 0.6989, 0.7672], ["O", 0.5931, 0.516, 0.6494], ["O", 0.2785, 0.2929, 0.8275], ["O", 0.4386, 0.7164, 0.6562], ["O", 0.7171, 0.9517, 0.9499], ["O", 0.6447, 0.8541, 0.732], ["O", 0.3946, 0.9352, 0.6207], ["O", 0.7272, 0.7761, 0.4893], ["O", 0.5841, 0.734, 0.873], ["Ta", 0.761, 0.3354, 0.7414], ["O", 0.5301, 0.9333, 0.4914], ["Ta", 0.0997, 0.5786, 0.7619], ["O", 0.1214, 0.8989, 0.8074], ["O", 0.8946, 0.3502, 0.4602], ["Ta", 0.6499, 0.6452, 0.9201], ["O", 0.1723, 0.5473, 0.5385], ["O", 0.9724, 0.0688, 0.823], ["O", 0.7811, 0.5518, 0.8573], ["O", 0.73, 0.1208, 0.831], ["Ge", 0.0885, 0.7711, 0.5945], ["O", 0.335, 0.1508, 0.5929], ["O", 0.237, 0.9414, 0.944], ["Ge", 0.4623, 0.2317, 0.5967], ["Ta", 0.4414, 0.2998, 0.4984], ["O", 0.8476, 0.5693, 0.6527], ["O", 0.853, 0.1794, 0.7552], ["O", 0.9162, 0.1053, 0.6369], ["O", 0.346, 0.7217, 0.4951], ["O", 0.5433, 0.1403, 0.6286], ["O", 0.5686, 0.7293, 0.9568], ["O", 0.0112, 0.0383, 0.4853], ["O", 0.5404, 0.3326, 0.9581], ["O", 0.2812, 0.06, 0.8613], ["O", 0.5573, 0.5171, 0.9015], ["Ta", 0.4143, 0.8502, 0.5184], ["O", 0.4536, 0.7109, 0.8037], ["Ta", 0.8545, 0.6631, 0.8224], ["O", 0.6386, 0.3415, 0.8628], ["O", 0.6891, 0.2406, 0.4816], ["O", 0.3471, 0.3325, 0.4516], ["O", 0.0253, 0.9068, 0.6046], ["O", 0.6262, 0.131, 0.9853], ["Ge", 0.8209, 0.8925, 0.4944], ["O", 0.4788, 0.1444, 0.8111], ["O", 0.4169, 0.9033, 0.9926], ["O", 0.1373, 0.4182, 0.4694], ["Ge", 0.708, 0.4357, 0.8324], ["O", 0.1511, 0.4498, 0.7328], ["O", 0.2156, 0.5913, 0.8856], ["O", 0.9421, 0.7776, 0.8402], ["O", 0.1723, 0.4809, 0.9612], ["O", 0.3899, 0.0637, 0.6927], ["O", 0.2332, 0.8166, 0.6039], ["O", 0.8001, 0.0137, 0.6988], ["O", 0.101, 0.7144, 0.9549], ["Ge", 0.173, 0.4046, 0.5219], ["O", 0.8216, 0.9495, 0.7786], ["O", 0.8739, 0.3769, 0.9836], ["O", 0.3874, 0.502, 0.8326], ["Ge", 0.2875, 0.3998, 0.7185], ["Ta", 0.2424, 0.8653, 0.7728], ["Ge", 0.691, 0.118, 0.5154], ["Ta", 0.1982, 0.3255, 0.9405], ["O", 0.1212, 0.8331, 0.885], ["O", 0.9316, 0.8745, 0.971], ["O", 0.5184, 0.2651, 0.5508], ["O", 0.0539, 0.7482, 0.545], ["O", 0.1635, 0.1967, 0.4805], ["O", 0.737, 0.7307, 0.7933], ["O", 0.3846, 0.4388, 0.7555], ["O", 0.3374, 0.7111, 0.9536], ["O", 0.3134, 0.9475, 0.5452], ["Ta", 0.9057, 0.1419, 0.6917], ["O", 0.7694, 0.9338, 0.6214], ["O", 0.1987, 0.0468, 0.6485], ["O", 0.5238, 0.1921, 0.8909], ["O", 0.4277, 0.3652, 0.6184], ["O", 0.7921, 0.7326, 0.9161], ["O", 0.5742, 0.9154, 0.6677], ["Ta", 0.746, 0.8798, 0.674], ["O", 0.3576, 0.9239, 0.8053], ["O", 0.8429, 0.2888, 0.6908], ["O", 0.306, 0.3329, 0.9886], ["O", 0.512, 0.6266, 0.732], ["O", 0.3446, 0.7919, 0.8786], ["O", 0.1379, 0.3642, 0.8882], ["Ge", 0.3833, 0.7648, 0.609], ["Ge", 0.2178, 0.055, 0.9094], ["Ta", 0.508, 0.7683, 0.7074], ["O", 0.7358, 0.4906, 0.7199], ["O", 0.6036, 0.6268, 0.4518], ["Ge", 0.4776, 0.0231, 0.6536], ["O", 0.1331, 0.0741, 0.5614], ["Ge", 0.8453, 0.0893, 0.7981], ["O", 0.9469, 0.5867, 0.7857], ["Ge", 0.9547, 0.665, 0.6692], ["Ta", 0.2199, 0.7298, 0.9152], ["O", 0.6241, 0.278, 0.7402], ["O", 0.3853, 0.8289, 0.7319], ["Ge", 0.7121, 0.5688, 0.6765], ["O", 0.3627, 0.6082, 0.5995], ["Ge", 0.6949, 0.8729, 0.7808], ["O", 0.5281, 0.4268, 0.4821], ["O", 0.0761, 0.0543, 0.8932], ["O", 0.0534, 0.6678, 0.6295], ["Ta", 0.5126, 0.3592, 0.905], ["O", 0.511, 0.9671, 0.8775], ["O", 0.2531, 0.124, 0.7647], ["O", 0.9204, 0.8535, 0.4566], ["O", 0.3296, 0.4952, 0.6793]]}, "definitions": "The barrier for holes is the channel's valence edge less the insulator's, and that for electrons is the insulator's conduction edge less the channel's. By our own rule, the glass's valence edge passes over one filled level for every 20 anions, which in oxides usually puts it 0.2 to 0.7 eV under the highest, and with nitrogen can put it further. Its conduction edge passes over up to as many empty levels that are spread over fewer than ten atoms.", "notes_on_the_results": {"caveats": ["The channel has next to no gap in this calculation, and any that the real one has would lower the barrier for electrons."]}, "run_times": ["r²SCAN and HSE06 on the channel's crystal in our DFT code (8 atoms): 55 s on 16 vCPUs (Intel Xeon).", "melt, quench and vibrations of the glass with PET-MAD, 6 runs (99 atoms): 1,919 to 2,270 s each on 4 vCPUs (AMD EPYC).", "r²SCAN relaxation of the glass in our DFT code, 6 runs (99 atoms): 188 to 647 s each on 16 vCPUs (AMD EPYC, Intel Xeon).", "levels of the glass in our DFT code, once with HSE06 and twice with dielectric-dependent PBE0, 6 runs (99 atoms): 262 to 554 s each on 16 vCPUs (AMD EPYC, Intel Xeon).", "melt and quench of the insulator on the channel with PET-MAD, 10 runs (236 atoms): 943 to 2,029 s each on 16 vCPUs (AMD EPYC).", "r²SCAN relaxation of the stack in our DFT code, 10 runs (236 atoms): 318 to 1,312 s each on 16 vCPUs (AMD EPYC, Intel Xeon)."]}